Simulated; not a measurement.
{"formula": "Sr2ScAlS5", "space_group": "Cmc2_1", "property": "piezoelectric response", "method": {"name": "r²SCAN, from the Berry phases and stresses of strained cells, the Born charges and the vibrations at Γ, at 0 K", "program": "dft", "known_error": "In our tests of r²SCAN on three crystals like wurtzite, d₃₃ was 2 to 20% from the measured one, and a soft crystal's coefficients, or those whose electrons' and atoms' parts largely cancel, can be much further off."}, "notes": ["The coefficients are the independent ones of one domain, in Voigt's notation, with x along a and y in the plane of a and b. e is for a held strain, and d for a free crystal. Both change sign in the inverted crystal.", "The remaining notes are on the crystal's structure and ground state.", "The gap in r²SCAN is typically 20 to 30% too narrow, by our tests."], "structure": {"cell": {"a": 3.864, "b": 17.317, "c": 12.316}, "sites": [["Sr", "4a", 0, 0.1164, 0], ["Sr", "4a", 0, 0.1298, 0.3616], ["Sc", "4a", 0, 0.2101, 0.6544], ["Al", "4a", 0, 0.4393, 0.2479], ["S", "4a", 0, 0.0495, 0.647], ["S", "4a", 0, 0.2919, 0.0176], ["S", "4a", 0, 0.3132, 0.3019], ["S", "4a", 0, 0.3516, 0.6769], ["S", "4a", 0, 0.5007, 0.4039]], "relaxed_in": "r²SCAN", "starting_structure": "a calculated one from the Alexandria database"}, "values": {"largest_longitudinal_e_C_per_m2": 0.16, "largest_longitudinal_d_pC_per_N": 1.3, "largest_shear_d_pC_per_N": 4.6, "size_of_hydrostatic_d_pC_per_N": 2.9, "largest_longitudinal_g_mV_m_per_N": 11.4, "largest_thickness_coupling_k2_percent": 0.2, "largest_shear_thickness_coupling_k2_percent": 0.5, "largest_clamped_film_e31f_C_per_m2": 0.18, "largest_harvesting_figure_GPa": 0.28, "e_C_per_m2": {"e15": 0.16, "e24": -0.01, "e31": 0.03, "e32": 0.24, "e33": 0.11}, "d_pC_per_N": {"d15": 4.0, "d24": -0.3, "d31": -0.6, "d32": 3.8, "d33": -0.4}, "elastic_constants_GPa": {"C11": 124, "C12": 29.5, "C13": 31.0, "C22": 72.7, "C23": 41.3, "C33": 71.7, "C44": 26.4, "C55": 40.3, "C66": 36.0}}, "ground_state": {"method": "r²SCAN", "program": "dft", "energy_above_hull_meV_per_atom": 12, "magnetic_order": "none"}, "notes_on_the_results": {"notes": ["The longitudinal e is largest in size along (x, y, z) = (0.71, 0.00, 0.70), at +0.16 C/m². Of that, +0.20 comes from the electrons with the atoms held, and −0.04 from the atoms' shifts.", "A plate's most nearly longitudinal thickness vibration has a coupling k² of up to 0.2%, with the plate's normal along (x, y, z) = (0.59, 0.00, 0.81). Along it, the static permittivity with the cell held is 13.1, and the stiffness against stretching is 96 GPa. A shear thickness vibration's k² is up to 0.5%, with the normal along a. Its motion is along (x, y, z) = (0.00, 0.00, 1.00), with an e of 0.16 C/m² in size and a stiffness at zero field of 40.3 GPa. The static permittivity along that normal is 13.6.", "In a film that its substrate holds in the plane, the transverse coefficient e₃₁,f, which is the charge on its faces for a stretch in the plane, is up to 0.18 C/m² in size, with the film's normal along c. With that normal, e₃₁,f is +0.18 C/m² for a stretch along (x, y, z) = (0.00, 1.00, 0.00), against −0.02 for one across that. Of the +0.18, −0.07 comes from the electrons with the atoms held, and +0.25 from the atoms' shifts, to which the vibration at 106 cm⁻¹ (53% S, 26% Sr and 17% Al, by kinetic energy) gives +0.21. The harvesting figure e₃₁,f²/ε is up to 0.28 GPa, with the normal along c, where the film's relative permittivity is 12.9.", "In size, the largest longitudinal d is 1.3 pC/N, along (x, y, z) = (0.00, 0.84, 0.55). The largest voltage coefficient g of a plate with electrodes on its faces, which is d over the free crystal's permittivity, both along its normal, is 11.4 mV m/N, along (x, y, z) = (0.00, 0.84, 0.55). The largest shear coefficient of any cut is 4.6 pC/N in size, with the field along (x, y, z) = (0.53, 0.00, 0.85), and the shear in the plane normal to the field. The hydrostatic coefficient, which is the polarisation that an equal pressure on all sides gives, is 2.9 pC/N in size. For a field along the polar axis, in whichever sense gives the larger result, the least of the three principal strain coefficients is −0.6 pC/N. That is no further from zero than its error of 0.8 pC/N, so its sign isn't settled."]}, "run_times": {"this_property": ["r²SCAN DFPT Γ-point phonons, permittivity and Born charges with their ground state (18 atoms, 81 k-points, further k-points of its own for the field's response): 4.1 min on 16 vCPUs (Intel Xeon).", "r²SCAN single point with Berry-phase polarisation (18 atoms, 98 k-points): 60 s on 4 vCPUs (Intel Xeon).", "r²SCAN single point with Berry-phase polarisation, 6 runs (18 atoms, 98 k-points): 10 to 30 s each on 16 vCPUs, summing to 2.0 min.", "Together these used 1.7 vCPU-hours."]}}